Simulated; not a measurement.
{"formula": "Mg3Sb2", "space_group": "R-3c", "property": "effective masses", "method": {"name": "r²SCAN+rVV10 without spin–orbit coupling or phonons, as the bare bands' conductivity masses, averaged over each edge's carriers at 300 K", "program": "The DFT code and BoltzTraP2 26.3.1", "known_error": "In our tests against HSE06 with spin–orbit coupling, r²SCAN's mean masses were 8% off for the electrons of 12 semiconductors and 13% off for the holes of nine, which were mostly too light."}, "notes": ["A carrier's mass is the harmonic mean over directions.", "The distance to the next band is the least at one k-point, among the states within 0.1 eV of the edge.", "Spin–orbit coupling on its heavy atoms can change the masses markedly."], "caution": "The crystal's structure or ground state is in some doubt; see the notes after the results.", "structure": {"cell": {"a": 7.346, "c": 17.445}, "sites": [["Mg", "18e", 0.2639, 0, 0.25], ["Sb", "12c", 0, 0, 0.1236]], "relaxed_in": "r²SCAN+rVV10", "starting_structure": "a calculated one from the Alexandria database"}, "values": {"electron_mass_mₑ": 0.38, "electron_masses_by_direction_mₑ": {"in the ab plane": 0.39, "along c": 0.36}, "electron_density_of_states_mass_mₑ": 0.76, "effective_density_of_conduction_states_at_300_K_per_cm3": 1.7e+19, "conduction_bottom_at": "Γ", "distance_to_the_next_conduction_band_eV": 0.0, "hole_mass_mₑ": 0.35, "hole_masses_by_direction_mₑ": {"in the ab plane": 1.5, "along c": 0.14}, "hole_density_of_states_mass_mₑ": 0.61, "effective_density_of_valence_states_at_300_K_per_cm3": 1.2e+19, "valence_top_at": "Γ", "distance_to_the_next_valence_band_eV": 0.37}, "measured": ["Measured on Mg3Sb2 (P-3m1): hole mass 0.57 m_e (approximate).", "Measured on Mg3Sb2 (P-3m1): hole mass 0.9 m_e (single crystal, in the basal plane, 20 K, ARPES band curvature along Gamma-K).", "Measured on Mg3Sb2 (P-3m1): hole mass 0.16 m_e (single crystal, along c, 20 K, ARPES band curvature along Gamma-A)."], "ground_state": {"method": "r²SCAN+rVV10", "program": "dft", "energy_above_hull_meV_per_atom": 52, "magnetic_order": "none"}, "notes_on_the_results": {"notes": ["Two bands meet at the conduction bottom, to within 5 meV.", "The remaining notes are on the crystal's structure and ground state.", "The crystal lies 52 meV per atom above another structure of this formula, one from the Materials Project in space group Ia-3.", "Another structure of this formula, a measured one (COD 1539534) in space group P-3m1, lies 45 meV per atom below the crystal.", "In r²SCAN+rVV10, a gap as narrow as this crystal's is often half the real one, or less."]}, "run_times": {"this_property": ["r²SCAN+rVV10 single point with band energies (10 atoms, 108 k-points, bands at 32 k-points): 13 s on 4 vCPUs (Intel Xeon).", "r²SCAN+rVV10 single point with band energies, 5 runs (10 atoms, 108 k-points): from 7 s (bands at 260 k-points) to 21 s (bands at 320 k-points) on 16 vCPUs, summing to 55 s.", "BoltzTraP2, band interpolation and Boltzmann transport (10 atoms, 5 bands, 644 irreducible k-points): 15 s on 4 vCPUs (Intel Xeon).", "Together these used 17 vCPU-minutes."]}}